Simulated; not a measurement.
{"formula": "GaVO4", "space_group": "Cmcm", "property": "point defect", "of": {"defect": "Si on V's site"}, "method": {"name": "r²SCAN supercell at one k-point, searched from several starting structures in PBEsol, relaxed in VASP, given its energies by single points in our DFT code, corrected for its size, and set against HSE06's band edges", "program": "VASP 6.6.1 for the supercells' structures, with our DFT code for their energies, our DFT code for the band edges and the permittivity, and pydefect 0.10.1 for the correction", "known_error": "Twenty-four acceptors' levels were 0.26 eV from measured ones on average, and mostly too deep, and localised holes were up to 0.8 eV too deep; formation energies were 0.5 eV off for Schottky and Frenkel pairs, nearly all in halides, and a like calculation of neutral oxygen vacancies was 0.8 eV off. All those tests but the oxygen vacancies' had VASP's energies for the supercells, and not our DFT code's. The cells weren't relaxed again in our DFT code, which would usually change the energies only slightly. A capture's relaxation and emission peak are more sensitive to that."}, "notes": ["Charges from +1 to −1 were calculated, in a supercell of 96 atoms whose images lie 11.2 Å apart. There, at one mean-value k-point, away from Γ, VASP relaxed eight defect structures with PBEsol, and then, with r²SCAN, the best at each charge that the defect held. A relaxation stops, often at its first step in the second functional, once it is predicted to gain under 4 meV more in the first or 8 meV in the second, and that gain is counted. One that runs out of steps may have up to 50 meV left. The size correction (after Kumagai and Oba) uses a static permittivity of 8.9 to 12.8 by axis.", "This Si has no valence electron left to give once the defect's charge is −1, so at +1 the further holes are on the host's atoms, some of which may have formed a new bond. Only the nearest neighbours are listed, so longer bonds may be left out. In such a compound of V, HSE06's gap may be too wide as well as too narrow, and the levels' depths err with it. The edges' error also passes into the formation energies of charged states, and of those with a shallow or localised carrier.", "The remaining notes are on the crystal's structure and ground state.", "In our tests on thirteen oxides of pentavalent V, the gap in r²SCAN was from 13% narrower than the measured one to 30% wider, and more often wider."], "caution": "Some of these results are doubtful; see the notes after them.", "values": {"host_band_gap_eV": 4.76, "stable_charges": [1, 0, -1], "transition_levels": [{"charges": "+1/0", "above_valence_band_eV": null, "below_conduction_band_eV": null}, {"charges": "0/-1", "above_valence_band_eV": 1.76, "below_conduction_band_eV": 3.0, "kind": "hole localised at the defect"}], "formation_energy_with_fermi_level_at_valence_band_top_eV": {"+1": null, "0": 2.17, "-1": 3.93}, "formation_energy_with_fermi_level_in_mid_gap_eV": 1.55, "growth_for_these_energies": {"favours_the_defect": "most", "chemical_potentials_from_elements_at_0_K_eV": {"Si": -6.86, "V": -6.02}, "in_equilibrium_with": ["O₂ gas at 1000 K and 1 bar", "solid Ga₂O₃ from the Materials Project", "solid SiO₂ from the Materials Project"]}, "unpaired_electrons": {"+1": null, "0": 1, "-1": 0}, "capture_of_a_carrier": {"charge_before": 0, "captures": "electron", "zero_phonon_line_eV": 3.0, "relaxation_energy_eV": 1.03, "mean_phonon_energy_meV": 72, "huang_rhys_factor": 14.2, "classical_barrier_to_nonradiative_capture_eV": 0.95, "emission_peak_if_radiative_eV": 1.98, "emission_width_at_300_K_eV": 0.68}}, "structure": {"cell": {"a": 5.576, "b": 8.194, "c": 6.017}, "sites": [["Ga", "4a", 0, 0, 0], ["V", "4c", 0, 0.3579, 0.25], ["O", "8f", 0, 0.238, 0.0297], ["O", "8g", 0.2338, 0.9794, 0.25]], "relaxed_in": "r²SCAN", "starting_structure": "a calculated one from the Alexandria database"}, "ground_state": {"method": "r²SCAN", "program": "our DFT code", "energy_above_hull_meV_per_atom": 0, "magnetic_order": "none"}, "notes_on_the_results": {"notes": ["Aligned by the mean electrostatic potential, HSE06's valence-band top lies 0.72 eV below r²SCAN's, and its conduction-band bottom 0.52 eV above r²SCAN's, whose gap is 3.52 eV with the supercell's settings. Unless it is said below, a deep level stays put while those edges move, so its depth changes by that edge's shift.", "The formation energies and levels are from single points in our DFT code with r²SCAN, at the same k-point, on the structures that VASP relaxed: the perfect cell's and the defect's at charges of +1, 0 and −1, and also as the trapped hole distorts it. The elements' energies are our DFT code's too, as the chemical potentials are. The structures, the spins, the orbitals that decide which states count and the relaxation that follows a capture are VASP's. So are r²SCAN's own gap and band edges above, and the energy by which the perfect crystal traps a carrier, which therefore compares only roughly with the energies here.", "The level (+1/0) isn't settled, since if the localised hole comes out too deep, it comes out too near the valence band. At the level (0/−1) the hole is localised on a single O (one with 1 Ga and 1 Si neighbours). Its energy is taken from the orbital that it empties, in the distorted cell with that orbital filled, since r²SCAN would spread it out, and moves with the valence-band top from r²SCAN to HSE06.", "At a charge of −1, it has 4 O at 1.60 to 1.70 Å, where V had 4 O at 1.65 to 1.79 Å. At a charge of +1, it has 4 O at 1.59 to 1.67 Å, where V had 4 O at 1.65 to 1.79 Å, and lies 0.4 Å off the site. At a charge of 0 the defect has the localised hole. 81% of its orbital is on one O. The O's bond to Si, of 1.60 Å, lengthens by 0.09 Å, and its bond to Ga, of 1.86 Å, lengthens by 0.20 Å.", "At a charge of 0 the defect can capture an electron from the conduction-band bottom, which frees 3.00 eV. The atoms then move, by 1.9 amu^½ Å in mass-weighted distance, and give 1.03 eV to phonons, so the emission peaks at 1.98 eV. Of that relaxation, 0.27 eV is the correction for the cell's size, mostly for the ions' polarisation beyond it. The motion and its forces are only those within the cell. By the forces that set off that motion, the phonons' mean energy is 72 meV, and so the Huang–Rhys factor is 14. That makes the band 0.64 eV wide at half its height in the cold, and 0.68 eV at 300 K. The two states' parabolas cross 0.95 eV up, which is the classical barrier to capture without light. Any error in HSE06's gap passes into these energies. Stiff modes rule the phonons' mean energy, so the Huang–Rhys factor is a lower bound. The electron is taken from its band's edge, though by this method it first traps itself in this crystal, by 0.61 eV, which would lower the zero-phonon line by as much. In our tests in GaN, this method's emission peaks were 0.15 to 0.9 eV too low.", "By this method a hole also traps itself in the perfect crystal, by 0.16 eV, so no more than the rest of its depth binds it to the defect.", "O₂ is taken as no richer than at 1000 K and 1 bar, and all else is at 0 K. With the Fermi level less than 0.83 eV below the conduction-band bottom its energy is below zero, so it would form until it had pushed the Fermi level back.", "With two or more holes, this defect may have a lower structure than the search found, since two O atoms can then bond, and not every pair was tried. So the values that this is likeliest to change aren't given, and the others are for the structures that were found."]}, "run_times": {"this_property": ["Our DFT code, r²SCAN single point, 6 runs: from 12 s (12 atoms, 60 k-points) to 2.3 min (96 atoms, 1 k-point, spin-polarised) on 4 vCPUs (Intel Xeon), summing to 5.3 min.", "Our DFT code, HSE06 single point with band energies (12 atoms, 45 k-points, bands at 3 k-points): 28 s on 16 vCPUs (AMD EPYC).", "Our DFT code, r²SCAN single point with band energies, 2 runs (12 atoms, 180 k-points): 9 s (bands at 18 k-points) and 15 s (bands at 4 k-points) on 4 vCPUs (Intel Xeon).", "Our DFT code, r²SCAN DFPT Γ-point phonons, permittivity and Born charges with their ground state (12 atoms, 60 k-points, further k-points of its own for the field's response): 12 s on 16 vCPUs (AMD EPYC).", "pydefect, finite-size charge corrections, 13 runs: 2 to 4 s each on 4 vCPUs, summing to 35 s.", "Its runs, timed or not, include those on the perfect crystal, and any on an element, but not those behind its hull of competing phases."]}}